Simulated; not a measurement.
{"formula": "C6H5O3PSn", "space_group": "Cc", "property": "piezoelectric response", "method": {"name": "r²SCAN+rVV10, from the Berry phases and stresses of strained cells, the Born charges and the vibrations at Γ, at 0 K, with the response to a field in r²SCAN", "program": "dft", "known_error": "In our tests of r²SCAN on three crystals like wurtzite, d₃₃ was 2 to 20% from the measured one, and a soft crystal's coefficients, or those whose electrons' and atoms' parts largely cancel, can be much further off."}, "notes": ["The H nuclei's zero-point motion is left out, and can change the response greatly where a hydrogen bond is short or a group of atoms turns easily.", "The coefficients are the independent ones of one domain, in Voigt's notation, with x along a and y in the plane of a and b. e is for a held strain, and d for a free crystal. Both change sign in the inverted crystal.", "The values leave out spin–orbit coupling.", "The remaining notes are on the crystal's structure and ground state.", "The gap in r²SCAN+rVV10 is typically 20 to 30% too narrow, by our tests."], "caution": "The crystal's structure or ground state is in some doubt; see the notes after the results.", "values": {"largest_longitudinal_e_C_per_m2": 0.28, "largest_longitudinal_d_pC_per_N": 11.5, "largest_shear_d_pC_per_N": null, "size_of_hydrostatic_d_pC_per_N": null, "largest_longitudinal_g_mV_m_per_N": 236, "largest_thickness_coupling_k2_percent": 4.9, "largest_shear_thickness_coupling_k2_percent": 2.7, "largest_clamped_film_e31f_C_per_m2": 0.13, "largest_harvesting_figure_GPa": 0.42, "e_C_per_m2": {"e11": 0.21, "e12": 0.02, "e13": 0.09, "e15": -0.07, "e24": -0.01, "e26": 0.04, "e31": -0.1, "e32": 0.03, "e33": -0.19, "e35": 0.02}, "d_pC_per_N": null, "elastic_constants_GPa": {"C11": 39.5, "C12": 12.3, "C13": 15.5, "C22": 10.2, "C23": 7.9, "C33": 26.2, "C44": 11.9, "C55": 17.1, "C66": 11.0, "C15": 5.4, "C25": 1.9, "C35": 4.2, "C46": -6.0}}, "structure": {"cell": {"a": 4.873, "b": 23.131, "c": 6.821, "beta": 107.19}, "sites": [["Sn", "4a", 0, 0.0594, 0], ["H", "4a", -0.1525, 0.2487, 0.6152], ["H", "4a", 0.1969, 0.4138, 0.8509], ["H", "4a", 0.163, 0.3329, 0.6089], ["H", "4a", 0.1314, 0.1757, 0.6238], ["H", "4a", 0.0923, 0.2568, 0.3762], ["C", "4a", -0.1275, 0.2833, 0.7262], ["C", "4a", 0.065, 0.3763, 0.8572], ["C", "4a", 0.0456, 0.3307, 0.721], ["C", "4a", 0.2475, 0.1745, 0.5107], ["C", "4a", 0.2268, 0.2196, 0.3731], ["C", "4a", 0.4119, 0.1257, 0.5011], ["P", "4a", 0.3857, 0.0628, 0.6486], ["O", "4a", 0.1711, 0.0235, 0.497], ["O", "4a", 0.1808, 0.4669, 0.2241], ["O", "4a", 0.2795, 0.084, 0.8256]], "relaxed_in": "r²SCAN+rVV10", "starting_structure": "a measured one from the Crystallography Open Database"}, "ground_state": {"method": "r²SCAN+rVV10", "program": "dft", "energy_above_hull_meV_per_atom": 118, "magnetic_order": "none"}, "notes_on_the_results": {"notes": ["The longitudinal e is largest in size along (x, y, z) = (−0.83, 0.00, 0.55), at −0.28 C/m². Of that, +0.19 comes from the electrons with the atoms held, and −0.47 from the atoms' shifts, to which the vibration at 174 cm⁻¹ (43% O, 32% Sn and 16% C, by kinetic energy) gives −0.49.", "A plate's most nearly longitudinal thickness vibration has a coupling k² of up to 4.9%, with the plate's normal along (x, y, z) = (−0.75, 0.00, 0.66). Along it, the static permittivity with the cell held is 5.2, and the stiffness against stretching is 32 GPa. A shear thickness vibration's k² is up to 2.7%, with the normal along (x, y, z) = (−0.19, 0.62, 0.76). Its motion is along (x, y, z) = (0.17, 0.83, −0.53), with an e of 0.08 C/m² in size and a stiffness at zero field of 5.6 GPa. The static permittivity along that normal is 4.7.", "In a film that its substrate holds in the plane, the transverse coefficient e₃₁,f, which is the charge on its faces for a stretch in the plane, is up to 0.13 C/m² in size, with the film's normal along (x, y, z) = (−0.35, 0.77, 0.53). With that normal, e₃₁,f is −0.13 C/m² for a stretch along (x, y, z) = (0.75, −0.11, 0.65), against −0.03 for one across that. Of the −0.13, +0.03 comes from the electrons with the atoms held, and −0.16 from the atoms' shifts. The harvesting figure e₃₁,f²/ε is up to 0.42 GPa, with the normal along (x, y, z) = (−0.34, 0.78, 0.53), where the film's relative permittivity is 4.7.", "The strain coefficients d are too unsure to count one by one, since together they would change by more than a quarter with C₁₁, C₂₂, … C₆₆ each 1 GPa stiffer and the vibrations stiffer by their likely error. Most of that change comes from the vibrations, the lowest of which is at 42 cm⁻¹. So stiffened, the largest shear coefficient would be 12.6 pC/N. The largest longitudinal d is less sensitive, and is 11.5 pC/N in size, with the field along (x, y, z) = (−0.65, 0.00, 0.76). A plate's largest voltage coefficient g is less sensitive, and is 236 mV m/N in size, with the field along (x, y, z) = (−0.52, 0.00, 0.85). The hydrostatic coefficient is too unsure to count as a result, since a small error in the forces would change it by more than a quarter.", "Those oversensitive figures came out as follows: the largest shear coefficient 20.6 pC/N and the hydrostatic coefficient 2.4 pC/N.", "The remaining notes are on the crystal's structure and ground state.", "The crystal's relaxation moved far from the starting structure.", "Its volume ends 7% smaller and its cell's b ends 6% shorter than in the measured structure from which it began. The calculation leaves out thermal and zero-point expansion."]}, "run_times": {"this_property": ["r²SCAN+rVV10 finite-difference Γ-point phonons with their ground state (32 atoms, 30 k-points): 8.9 min on 16 vCPUs (Intel Xeon).", "r²SCAN DFPT permittivity and Born charges with their ground state (32 atoms, 30 k-points, further k-points of its own for the field's response): 26 s on 16 vCPUs (Intel Xeon).", "r²SCAN+rVV10 single point with Berry-phase polarisation, 9 runs (32 atoms, 100 k-points): 10 to 39 s each on 16 vCPUs, summing to 4.0 min.", "Together these used 3.6 vCPU-hours."]}}